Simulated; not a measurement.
{"formula": "HfTiO4", "space_group": "I4_1md", "property": "Seebeck coefficient against doping and temperature", "of": {"carriers": "holes"}, "method": {"name": "Boltzmann equation at a constant relaxation time, on r²SCAN's bands with spin–orbit coupling", "program": "The DFT code and BoltzTraP2 26.3.1", "known_error": "In our only tests with gaps over 1 eV in r²SCAN, on three oxides and TiCoSb, whose gaps reach 2.2 eV, it fell short of all 14 measured coefficients, typically by a third."}, "notes": ["BoltzTraP2 interpolated the bands from 190 k-points that symmetry leaves distinct, and misses further points near the edges by about 1 meV.", "Each mass is that of one parabolic band with as many holes and the same conductivity or Seebeck coefficient.", "The values without an axis are for grains of all orientations side by side.", "While one sign of carrier conducts, the coefficient depends on how the relaxation time changes with energy, and not on its length. The second set of values has scattering in proportion to the density of states, which in doped crystals missed measurements by more, nearly always falling short, and sometimes had the wrong sign.", "Doping only moves the Fermi level in the static crystal's bands, which is crude at 10²¹ per cm³. Phonon drag and polarons are left out, and whether the crystal can be so doped or so heated isn't calculated.", "The remaining notes are on the crystal's structure and ground state.", "The gap in r²SCAN is typically 20 to 30% too narrow, by our tests."], "caution": "Some of these results are doubtful; see the notes after them.", "structure": {"cell": {"a": 6.678, "c": 6.177}, "sites": [["Hf", "4a", 0, 0, 0], ["Ti", "4a", 0, 0, 0.4995], ["O", "8b", 0, 0.1923, 0.2641], ["O", "8b", 0, 0.1966, 0.7374]], "relaxed_in": "r²SCAN", "starting_structure": "a calculated one from the Alexandria database"}, "values": {"net_doping_per_cm3": [1e+18, 1e+19, 1e+20, 1e+21], "seebeck_coefficient_microvolt_per_K": {"300 K": [589, 391, 200, 60], "600 K": [676, 477, 282, 112], "900 K": [731, 533, 336, 158]}, "seebeck_coefficient_with_scattering_by_density_of_states_microvolt_per_K": {"300 K": [544, 347, 162, 35], "600 K": [628, 430, 236, 71], "900 K": [676, 477, 281, 101]}, "seebeck_coefficient_by_axis_microvolt_per_K": {"a": {"300 K": [587, 390, 199, 58], "600 K": [674, 476, 280, 110], "900 K": [728, 530, 334, 155]}, "c": {"300 K": [593, 396, 204, 63], "600 K": [681, 483, 287, 118], "900 K": [738, 540, 343, 164]}}, "conductivity_over_relaxation_time_1e18_per_ohm_m_s": {"300 K": [0.014, 0.14, 1.4, 13], "600 K": [0.013, 0.13, 1.3, 13], "900 K": [0.013, 0.13, 1.3, 12]}, "conductivity_over_relaxation_time_by_axis_1e18_per_ohm_m_s": {"a": {"300 K": [0.015, 0.15, 1.5, 14], "600 K": [0.015, 0.15, 1.5, 14], "900 K": [0.014, 0.14, 1.4, 13]}, "c": {"300 K": [0.011, 0.11, 1.1, 11], "600 K": [0.011, 0.11, 1.1, 11], "900 K": [0.011, 0.11, 1.1, 10]}}, "fermi_level_below_the_valence_band_top_eV": {"300 K": [-0.11, -0.05, 0.02, 0.17], "600 K": [-0.28, -0.16, -0.03, 0.16], "900 K": [-0.47, -0.29, -0.1, 0.13]}, "conductivity_mass_in_electron_masses": {"300 K": [2.1, 2.1, 2.0, 2.2], "600 K": [2.1, 2.1, 2.1, 2.2], "900 K": [2.2, 2.2, 2.2, 2.3]}, "seebeck_mass_in_electron_masses": {"300 K": [2.1, 2.1, 2.1, 2.0], "600 K": [2.0, 2.0, 2.0, 2.1], "900 K": [2.1, 2.1, 2.1, 2.2]}, "highest_power_factor_over_relaxation_time_1e10_W_per_m_K2_s": {"300 K": 6.0, "600 K": 16, "900 K": 30}, "doping_at_that_power_factor_per_cm3": {"300 K": 2e+20, "600 K": 7e+20, "900 K": 1e+21}, "seebeck_coefficient_at_that_power_factor_microvolt_per_K": {"300 K": 137, "600 K": 136, "900 K": 158}, "gap_of_these_bands_eV": 2.77}, "ground_state": {"method": "r²SCAN", "program": "dft", "energy_above_hull_meV_per_atom": 50, "magnetic_order": "none"}, "notes_on_the_results": {"notes": ["The bands have a gap of 2.77 eV, against a gap of 2.78 eV without spin–orbit coupling.", "Within 0.3 eV of their top, the valence bands have maxima at Γ (one valley).", "The highest power factor is sought among the dopings of 10¹⁷ to 10²¹ per cm³ that give the coefficient the carriers' own sign, and leave the Fermi level within 0.5 eV of the gap. At 900 K it is still rising at one of those limits.", "The remaining notes are on the crystal's structure and ground state.", "Another structure of this formula, one from the Materials Project in space group P1, lies 21 meV per atom below the crystal."]}, "run_times": {"this_property": ["r²SCAN+SOC single point with band energies, 3 runs (12 atoms, 4×4×4 k-mesh): from 15 s (bands at 36 k-points) to 33 s (bands at 149 k-points) on 16 vCPUs (AMD EPYC), summing to 66 s.", "BoltzTraP2, band interpolation and Boltzmann transport (12 atoms, 26 bands, 190 irreducible k-points): 17 s on 4 vCPUs (AMD EPYC).", "BoltzTraP2, band interpolation and search for valleys (12 atoms, 26 bands, 190 irreducible k-points): 4 s on 4 vCPUs (AMD EPYC).", "Together these used 19 vCPU-minutes."]}}